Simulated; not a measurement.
{"formula": "Zr3Ir5", "space_group": "Cmmm", "property": "electric field gradients and quadrupole couplings", "method": {"name": "r²SCAN", "program": "dft", "known_error": "These runs use's own PAW data, which differ from the ground state's."}, "notes": ["The gradients are for atoms at rest. Vzz is the tensor's principal value of largest size. A coupling is the size of eQVzz/h, for the isotope's tabulated quadrupole moment Q (Stone, IAEA, INDC(NDS)-0833, 2021). A site's number counts its element's sites in the structure's order.", "Spin–orbit coupling is left out, which can move the gradients at and beside Ir. In our tests it moved some heavy elements' by next to nothing, and Bi's in Bi₂Se₃ by over half."], "caution": "Some of these results are doubtful; see the notes after them.", "structure": {"cell": {"a": 7.512, "b": 8.376, "c": 4.238}, "sites": [["Zr", "2a", 0, 0, 0], ["Zr", "4j", 0, 0.2886, 0.5], ["Ir", "2b", 0.5, 0, 0], ["Ir", "4e", 0.25, 0.25, 0], ["Ir", "4h", 0.2242, 0, 0.5]], "relaxed_in": "r²SCAN", "starting_structure": "a calculated one from the Alexandria database"}, "values": {"sites": {"Zr1": {"Vzz_1e21_V_per_m2": 8.65, "asymmetry": 0.64, "isotope": "91Zr", "quadrupole_coupling_size_MHz": 36.8, "highest_NQR_line_MHz": 10.3}, "Zr2": {"Vzz_1e21_V_per_m2": -1.73, "asymmetry": 0.08, "isotope": "91Zr", "quadrupole_coupling_size_MHz": 7.38, "highest_NQR_line_MHz": 2.21}, "Ir1": {"Vzz_1e21_V_per_m2": 16.8, "asymmetry": 0.23, "Vzz_axis": "along c", "isotope": "191Ir", "quadrupole_coupling_size_MHz": 332, "highest_NQR_line_MHz": 167}, "Ir2": {"Vzz_1e21_V_per_m2": -16.7, "asymmetry": 0.91, "Vzz_axis": "at 14° to its shortest bond (to Ir)", "isotope": "191Ir", "quadrupole_coupling_size_MHz": 330, "highest_NQR_line_MHz": 186}, "Ir3": {"Vzz_1e21_V_per_m2": -6.72, "asymmetry": 0.83, "Vzz_axis": "along c", "isotope": "191Ir", "quadrupole_coupling_size_MHz": 133, "highest_NQR_line_MHz": 73.6}}}, "ground_state": {"method": "r²SCAN", "program": "dft", "energy_above_hull_meV_per_atom": 37, "magnetic_order": "none"}, "notes_on_the_results": {"notes": ["By Löwdin's projections in the DFT code, Ir1's d orbitals hold 7.98 electrons, and dxy + dx²−y² − (dxz + dyz)/2 − dz² is −0.03, with z along the axis of Vzz; Ir2's d orbitals hold 8.01 electrons, and dxy + dx²−y² − (dxz + dyz)/2 − dz² is +0.03, with z along the axis of Vzz; Ir3's d orbitals hold 8.01 electrons, and dxy + dx²−y² − (dxz + dyz)/2 − dz² is +0.01, with z along the axis of Vzz. These counts move charge from anions to cations, so they compare only between sites with like neighbours, and to about 0.03 electron. A positive imbalance makes Vzz more positive, but uneven p orbitals, which aren't counted, often outweigh it.", "The gradient at Ir1, Ir2 and Ir3 is less sure than the known error says.", "At Zr1 and Zr2, a coarser mesh of k-points may change the gradient by up to a quarter, or by 0.04 × 10²¹ V/m² where it is small.", "Where the asymmetry is near 1, Vzz's sign and axis say little."]}, "run_times": {"this_property": ["r²SCAN single point with electric field gradients (8 atoms, 2,904 k-points): 3.0 min on 4 vCPUs (Intel Xeon).", "r²SCAN single point with electric field gradients on a coarser k-mesh as a check (8 atoms, 1,458 k-points): 38 s on 4 vCPUs (AMD EPYC).", "r²SCAN single point (8 atoms, 686 k-points): 20 s on 4 vCPUs (AMD EPYC).", "Together these used 16 vCPU-minutes."]}}